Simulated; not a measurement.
{"series": "desorption of a group V dimer, as the strain changes (reaction: 2 P (top layer) → P₂(g) + a dimer vacancy; crystal: Si; face: (001)-2×1; cover of the other sites: none; top layers: one whole layer of the element that leaves; at the two atoms of one dimer (bare P and bare P))", "what_changes": "the strain", "about": "These values are gathered from the members' own records, and the series may have further members that aren't given here. A pair of members is compared in the methods that have both. The methods disagree on it if two put it in opposite orders, each by more than any stated margin, and it's otherwise too close to tell if one is within that margin. Signs are counted likewise. A percentage is null where the mean size is within the margin. Agreement between methods doesn't show that they're right.", "quantities": [{"quantity": "the largest rise on the whole way from the reactants to the products, any desorption included, in eV", "methods_and_checks": ["Plane-wave PAW DFT on slabs in the DFT code, with no zero-point terms. A learned potential proposed the structures, r²SCAN+rVV10 converged them, and any other method is a single point on those. This sort of step hasn't been checked against measurements. Where 17 of our saddles' energies from the gas were set against experiments, mostly for small molecules on silicon and metals, r²SCAN+rVV10 was off by 0.38 eV on average (70% of their mean size), and too low in 16. On the same structures the error was 0.30 eV (55%) in rev-vdW-DF2, 0.28 eV (51%) in RPBE. RPBE has no dispersion term, so can put a state that dispersion binds, as it does a large adsorbed molecule, far too high. The methods' agreement is therefore also counted without it."], "members": [{"member": "strained by −3.0% in its plane", "note": "No saddle was found. Its own record lists a doubt.", "r²SCAN+rVV10": 6.3, "HSE06-D3(BJ)": 6.66, "rev-vdW-DF2": 6.01, "RPBE": 5.34}, {"member": "none", "note": "No saddle was found. Its own record lists a doubt.", "r²SCAN+rVV10": 5.81, "HSE06-D3(BJ)": 6.1, "rev-vdW-DF2": 5.73, "RPBE": 5.02}, {"member": "strained by +3.0% in its plane", "note": "No saddle was found. Its own record lists a doubt.", "r²SCAN+rVV10": 5.12, "HSE06-D3(BJ)": 5.33, "rev-vdW-DF2": 5.18, "RPBE": 4.46}], "agreement": {"margin": 0.03, "all methods but RPBE": {"on_each_member's_sign": {"agree": 3, "disagree": 0}, "on_each_pair's_order": {"agree": 3, "disagree": 0}}, "all methods": {"on_each_member's_sign": {"agree": 3, "disagree": 0}, "on_each_pair's_order": {"agree": 3, "disagree": 0}}, "HSE06-D3(BJ) against r²SCAN+rVV10": {"on_each_member's_sign": {"agree": 3, "disagree": 0}, "on_each_pair's_order": {"agree": 3, "disagree": 0}, "mean_difference": 0.287, "mean_absolute_difference_as_percent_of_the_mean_size": 5.0, "mean_absolute_difference_in_changes_between_members_as_percent_of_their_mean_size": 12.7}, "rev-vdW-DF2 against r²SCAN+rVV10": {"on_each_member's_sign": {"agree": 3, "disagree": 0}, "on_each_pair's_order": {"agree": 3, "disagree": 0}, "mean_difference": -0.103, "mean_absolute_difference_as_percent_of_the_mean_size": 2.5, "mean_absolute_difference_in_changes_between_members_as_percent_of_their_mean_size": 29.7}, "RPBE against r²SCAN+rVV10": {"on_each_member's_sign": {"agree": 3, "disagree": 0}, "on_each_pair's_order": {"agree": 3, "disagree": 0}, "mean_difference": -0.803, "mean_absolute_difference_as_percent_of_the_mean_size": 14.0, "mean_absolute_difference_in_changes_between_members_as_percent_of_their_mean_size": 25.4}}}, {"quantity": "the reaction energy, in eV", "methods_and_checks": ["Plane-wave PAW DFT on slabs in the DFT code, with no zero-point terms. A learned potential proposed the structures, r²SCAN+rVV10 converged them, and any other method is a single point on those. This sort of step hasn't been checked against measurements. Where 17 of our saddles' energies from the gas were set against experiments, mostly for small molecules on silicon and metals, r²SCAN+rVV10 was off by 0.38 eV on average (70% of their mean size), and too low in 16. On the same structures the error was 0.30 eV (55%) in rev-vdW-DF2, 0.28 eV (51%) in RPBE. RPBE has no dispersion term, so can put a state that dispersion binds, as it does a large adsorbed molecule, far too high. The methods' agreement is therefore also counted without it."], "members": [{"member": "strained by −3.0% in its plane", "note": "Its own record lists a doubt.", "r²SCAN+rVV10": 6.3, "HSE06-D3(BJ)": 6.66, "rev-vdW-DF2": 6.01, "RPBE": 5.34}, {"member": "none", "note": "Its own record lists a doubt.", "r²SCAN+rVV10": 5.81, "HSE06-D3(BJ)": 6.1, "rev-vdW-DF2": 5.73, "RPBE": 5.02}, {"member": "strained by +3.0% in its plane", "note": "Its own record lists a doubt.", "r²SCAN+rVV10": 5.12, "HSE06-D3(BJ)": 5.33, "rev-vdW-DF2": 5.18, "RPBE": 4.46}], "agreement": {"margin": 0.03, "all methods but RPBE": {"on_each_member's_sign": {"agree": 3, "disagree": 0}, "on_each_pair's_order": {"agree": 3, "disagree": 0}}, "all methods": {"on_each_member's_sign": {"agree": 3, "disagree": 0}, "on_each_pair's_order": {"agree": 3, "disagree": 0}}, "HSE06-D3(BJ) against r²SCAN+rVV10": {"on_each_member's_sign": {"agree": 3, "disagree": 0}, "on_each_pair's_order": {"agree": 3, "disagree": 0}, "mean_difference": 0.287, "mean_absolute_difference_as_percent_of_the_mean_size": 5.0, "mean_absolute_difference_in_changes_between_members_as_percent_of_their_mean_size": 12.7}, "rev-vdW-DF2 against r²SCAN+rVV10": {"on_each_member's_sign": {"agree": 3, "disagree": 0}, "on_each_pair's_order": {"agree": 3, "disagree": 0}, "mean_difference": -0.103, "mean_absolute_difference_as_percent_of_the_mean_size": 2.5, "mean_absolute_difference_in_changes_between_members_as_percent_of_their_mean_size": 29.7}, "RPBE against r²SCAN+rVV10": {"on_each_member's_sign": {"agree": 3, "disagree": 0}, "on_each_pair's_order": {"agree": 3, "disagree": 0}, "mean_difference": -0.803, "mean_absolute_difference_as_percent_of_the_mean_size": 14.0, "mean_absolute_difference_in_changes_between_members_as_percent_of_their_mean_size": 25.4}}}]}